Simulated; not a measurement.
{"formula": "LaCoAsO6", "space_group": "C2", "property": "effective masses", "method": {"name": "r²SCAN+U without spin–orbit coupling or phonons, as the bare bands' conductivity masses, averaged over each edge's carriers at 300 K", "program": "The DFT code and BoltzTraP2 26.3.1"}, "notes": ["A carrier's mass is the harmonic mean over directions.", "The distance to the next band is the least at one k-point, among the states within 0.1 eV of the edge.", "A density-of-states mass is that of one band with both spins which would hold as many carriers.", "The moments are held in their order, which a real crystal may have lost at 300 K. Another order, even of nearly the same energy, can halve or double a heavy mass.", "Values are capped at 50 mₑ. A heavier mass is only rough, and the interpolation's noise can make it far too light.", "These masses can depend strongly on the U, and with the same U two codes differed by a quarter in one of our tests. Real carriers in such a crystal may hop as small polarons, which are left out.", "Coordinates of k are in the reciprocal axes of the conventional cell.", "The remaining notes are on the crystal's structure and ground state.", "The crystal's structure is within 0.1 Å of space group P312.", "In our tests on oxides, the gap in r²SCAN with a U missed measured ones by 0.5 eV on average, and was about as often too wide as too narrow.", "r²SCAN+U can choose the wrong magnetic order, or give one to a crystal that really has none.", "With a U, an order of the d orbitals can distort a crystal far more than it really does."], "caution": "Some of these results are doubtful; see the notes after them.", "structure": {"cell": {"a": 4.915, "b": 8.434, "c": 5.231, "beta": 90.72}, "sites": [["La", "2a", 0, 0, 0], ["Co", "2b", 0, 0.6678, 0.5], ["As", "2b", 0, 0.33, 0.5], ["O", "4c", 0.1194, 0.4938, 0.6985], ["O", "4c", 0.1853, 0.1887, 0.7001], ["O", "4c", 0.195, 0.8063, 0.6995]], "relaxed_in": "r²SCAN+U (U = 2.3 eV on Co)", "starting_structure": "a calculated one from the Alexandria database"}, "values": {"electron_mass_mₑ": 11, "electron_masses_by_direction_mₑ": {"at 14° from [101]": 4.9, "at 11° from [10−1]": 15, "along b": "over 50"}, "electron_density_of_states_mass_mₑ": 7.0, "effective_density_of_conduction_states_at_300_K_per_cm3": 4.6e+20, "conduction_bottom_at": "zone-boundary point k = (0, 1, 0)", "distance_to_the_next_conduction_band_of_its_spin_eV": 0.75, "distance_to_the_conduction_bottom_of_the_other_spin_eV": 0.22, "hole_mass_mₑ": 2.9, "hole_masses_by_direction_mₑ": {"at 2° from [101]": 2.3, "at 6° from [10−1]": 3.2, "along b": 3.6}, "hole_density_of_states_mass_mₑ": 1.7, "effective_density_of_valence_states_at_300_K_per_cm3": 5.8e+19, "valence_top_at": "zone-boundary point k = (0, 1, 0)", "distance_to_the_next_valence_band_of_its_spin_eV": 0.3, "distance_to_the_valence_top_of_the_other_spin_eV": 0.16}, "ground_state": {"method": "r²SCAN+U", "program": "dft", "energy_above_hull_meV_per_atom": 93, "magnetic_order": "ferromagnetic", "kind_of_order_is_decided_in_this_method": false}, "notes_on_the_results": {"notes": ["Electrons, whose edge lies at the zone-boundary point k = (0, 1, 0): 4.93 mₑ at 14° from [101], 15.3 at 11° from [10−1] and 86 along b, with a harmonic mean of 10.7. Their density-of-states mass, that of one band with both spins which would hold as many carriers as all their valleys do, is 7.00 mₑ. At the edge's own wavevector, the next band of its spin lies 0.95 eV higher. Among the states within 0.1 eV of the edge, that vertical distance falls to about 0.75 eV. The other spin's edge lies about 0.22 eV higher.", "The gap of these bands, 1.68 eV, is well under HSE06's, 2.87, but HSE06 can overstate the gaps of such compounds, so either may be the nearer.", "The remaining notes are on the crystal's structure and ground state.", "The crystal's relaxation began in space group P312 with 9 atoms in the primitive cell, and didn't keep that symmetry.", "The magnetic order is undecided, since the lowest states are too close to rank with confidence.", "The gap depends on the order: in r²SCAN+U and on the same k-points, another state, with opposed spins and no net moment, has a gap that is 0.12 eV wider."], "on_the_method": {"known_error": "We have no test on magnets or on bands as narrow as its electrons', whose masses depend strongly on the functional and the U, and whose real carriers often hop as small polarons."}}, "run_times": {"this_property": ["r²SCAN+U single point with band energies, 4 runs (9 atoms, 384 k-points, spin-polarised): from 23 s (bands at 145 k-points) to 39 s (bands at 320 k-points) on 16 vCPUs (AMD EPYC), summing to 2.0 min.", "BoltzTraP2, band interpolation and Boltzmann transport (9 atoms, 6 bands, 404 irreducible k-points): 6 s on 4 vCPUs (AMD EPYC).", "Together these used 33 vCPU-minutes."]}}